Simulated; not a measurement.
{"material": "Sn(100) on WSi₂(101) (molybdenum disilicide structure)", "family": "metal films on silicides and a germanide", "design": {"metal": "Sn(100)", "substrate": "WSi2(101)"}, "interface": "Sn(100) on WSi₂(101) (molybdenum disilicide structure)", "metal_structure": "β-tin", "model": "A clean film on a clean face, at 0 K. It is strained to a common cell with at least six of its atoms to a layer, and never to a smaller one or a multiple of that, even where the two lattices match, so it usually meets the face at many different sites. The work of adhesion is the work to part them, or twice the metal's surface energy if that is less. The contact angle follows from it by the Young–Dupré equation.", "method": "r²SCAN+rVV10 with PAW at 450 eV, in the DFT code. The learned potential PET-MAD searched for the face's reconstruction and the film's placing, and DFT relaxed the lowest that it found, with the ceramic's lower half held and the film's outer layers rigid. There is no dipole correction. Each material's crystal and surface energy, and an insulator's band edges, were calculated once beforehand, and aren't among this design's timed runs.", "check_against_measurements": {"summary": "No measurement of wetting was found for these crystals, so the values are unchecked. On insulating oxides and halides, the same method's changes were 0.73 J/m² off, against 0.84 for predicting none.", "properties": {}}, "caution": "Some of these results are doubtful; see the notes after them.", "work_of_adhesion_J_per_m2": 1.19, "work_to_part_J_per_m2": 1.7, "work_to_part_before_sides_relax_J_per_m2": 2.16, "work_to_part_by_PET_MAD_J_per_m2": 1.37, "given_back_as_sides_relax_J_per_m2": {"film": 0.44, "ceramic": 0.02}, "contact_angle_degrees": 0, "metal_surface_energy_J_per_m2": 0.59, "ceramic_surface_energy_mean_of_both_faces_J_per_m2": 2.57, "first_layer_above_highest_ceramic_atom_angstrom": 2.25, "first_layer_to_nearest_ceramic_atom": {"Sn–Si": {"least_angstrom": 2.66, "mean_angstrom": 2.83, "film_atoms": 12, "film_atoms_near_the_least": 11, "near_means_within_angstrom": 0.35}, "Sn–W": {"least_angstrom": 2.9, "mean_angstrom": 3.42, "film_atoms": 12, "film_atoms_near_the_least": 6, "near_means_within_angstrom": 0.35}}, "in_the_top_angstrom_of_a_cell_of_the_bare_face": "1 Si and 1 W", "area_angstrom2": 108.1, "film_principal_strains": [0.0134, -0.0398], "angle_as_laid_between_film_shortest_in_plane_bond_and_face_shortest_repeat_degrees": 32.6, "k_mesh": [4, 2, 1], "crystals": ["WSi₂ is indexed in I4/mmm, with a = 3.205 Å, c = 7.796 Å, as DFT relaxed it. It started from the Crystallography Open Database's entry 1532195, which PET-MAD relaxed first."], "structure_relaxed_by_PET_MAD": {"cell_angstrom": [[-5.648, -2.996, 0.0], [7.83, -14.98, 0.0], [0.0, 0.0, 30.144]], "elements": ["Si", "Si", "Si", "Si", "Si", "Si", "Si", "Si", "W", "W", "W", "W", "W", "W", "W", "W", "Si", "Si", "Si", "Si", "Si", "Si", "Si", "Si", "Si", "Si", "Si", "Si", "Si", "Si", "Si", "Si", "W", "W", "W", "W", "W", "W", "W", "W", "Si", "Si", "Si", "Si", "Si", "Si", "Si", "Si", "Si", "Si", "Si", "Si", "Si", "Si", "Si", "Si", "W", "W", "W", "W", "W", "W", "W", "W", "Si", "Si", "Si", "Si", "Si", "Si", "Si", "Si", "Sn", "Sn", "Sn", "Sn", "Sn", "Sn", "Sn", "Sn", "Sn", "Sn", "Sn", "Sn", "Sn", "Sn", "Sn", "Sn", "Sn", "Sn", "Sn", "Sn", "Sn", "Sn", "Sn", "Sn", "Sn", "Sn", "Sn", "Sn", "Sn", "Sn", "Sn", "Sn", "Sn", "Sn", "Sn", "Sn", "Sn", "Sn", "Sn", "Sn", "Sn", "Sn", "Sn", "Sn", "Sn", "Sn", "Sn", "Sn"], "positions_angstrom": [[0.056, -13.738, 5.5], [1.195, -10.742, 5.5], [2.334, -7.746, 5.5], [-2.175, -7.746, 5.5], [-1.035, -4.75, 5.5], [0.104, -1.754, 5.5], [3.425, -16.734, 5.5], [4.564, -13.738, 5.5], [2.275, -12.869, 6.45], [3.415, -9.873, 6.45], [-1.094, -9.873, 6.45], [0.045, -6.877, 6.45], [1.184, -3.881, 6.45], [-3.324, -3.881, 6.45], [5.645, -15.865, 6.45], [1.136, -15.865, 6.45], [-0.011, -11.999, 7.328], [1.128, -9.003, 7.328], [2.268, -6.007, 7.328], [-2.241, -6.007, 7.328], [-1.102, -3.011, 7.328], [-5.611, -3.011, 7.328], [3.358, -14.995, 7.328], [4.498, -11.999, 7.328], [1.108, -14.139, 8.339], [2.247, -11.143, 8.339], [3.386, -8.147, 8.339], [-1.122, -8.147, 8.339], [0.017, -5.151, 8.339], [-4.492, -5.151, 8.339], [-3.353, -2.155, 8.339], [5.616, -14.139, 8.339], [3.37, -13.284, 9.342], [4.509, -10.288, 9.342], [0.0, -10.288, 9.342], [1.139, -7.292, 9.342], [-3.37, -7.292, 9.342], [-2.23, -4.296, 9.342], [-1.091, -1.3, 9.342], [2.23, -16.28, 9.342], [1.11, -12.427, 10.325], [2.252, -9.43, 10.325], [-2.255, -9.419, 10.344], [-1.123, -6.44, 10.346], [0.019, -3.434, 10.336], [-4.489, -3.442, 10.328], [4.484, -15.413, 10.344], [5.614, -12.434, 10.342], [2.247, -14.549, 11.317], [3.375, -11.579, 11.331], [-1.137, -11.589, 11.312], [0.017, -8.583, 11.325], [1.16, -5.557, 11.322], [-3.361, -5.583, 11.338], [-2.227, -2.602, 11.322], [6.756, -14.573, 11.326], [-0.031, -13.711, 12.257], [1.114, -10.722, 12.245], [2.262, -7.706, 12.266], [-2.24, -7.718, 12.268], [-1.118, -4.725, 12.275], [0.021, -1.729, 12.266], [3.348, -16.696, 12.256], [4.496, -13.713, 12.266], [2.172, -12.819, 13.196], [3.283, -9.837, 13.18], [-1.193, -9.856, 13.154], [-0.053, -6.833, 13.133], [1.084, -3.816, 13.199], [-3.445, -3.845, 13.2], [5.537, -15.836, 13.152], [6.675, -12.818, 13.132], [4.178, -22.158, 15.694], [2.985, -15.999, 15.025], [8.346, -25.876, 15.049], [0.661, -22.772, 15.141], [0.109, -17.107, 15.527], [4.97, -27.448, 16.359], [6.901, -23.17, 15.503], [3.781, -18.502, 16.163], [2.999, -13.146, 15.748], [4.084, -25.044, 15.051], [1.462, -19.904, 15.113], [-0.486, -13.733, 15.115], [4.367, -24.69, 18.826], [1.868, -19.627, 18.729], [-0.725, -14.609, 18.817], [7.193, -23.133, 18.656], [4.816, -18.047, 18.831], [2.13, -13.185, 18.671], [4.088, -21.677, 18.698], [1.584, -16.573, 18.67], [6.708, -26.598, 18.749], [1.302, -23.121, 18.693], [-1.184, -18.078, 18.791], [3.697, -28.239, 18.87], [4.68, -21.334, 21.71], [2.07, -16.34, 21.71], [7.29, -26.327, 21.71], [1.856, -22.832, 21.71], [-0.754, -17.838, 21.71], [4.466, -27.825, 21.71], [6.691, -23.456, 21.71], [4.081, -18.462, 21.71], [1.471, -13.469, 21.71], [3.867, -24.954, 21.71], [1.257, -19.96, 21.71], [-1.353, -14.967, 21.71], [4.573, -24.579, 24.644], [1.963, -19.586, 24.644], [-0.647, -14.592, 24.644], [7.397, -23.081, 24.644], [4.787, -18.088, 24.644], [2.177, -13.094, 24.644], [3.974, -21.708, 24.644], [1.364, -16.715, 24.644], [6.584, -26.702, 24.644], [1.15, -23.206, 24.644], [-1.46, -18.213, 24.644], [3.76, -28.2, 24.644]]}, "structure_relaxed_by_DFT": {"cell_angstrom": [[-5.648, -2.996, 0.0], [7.83, -14.98, 0.0], [0.0, 0.0, 30.144]], "elements": ["Si", "Si", "Si", "Si", "Si", "Si", "Si", "Si", "W", "W", "W", "W", "W", "W", "W", "W", "Si", "Si", "Si", "Si", "Si", "Si", "Si", "Si", "Si", "Si", "Si", "Si", "Si", "Si", "Si", "Si", "W", "W", "W", "W", "W", "W", "W", "W", "Si", "Si", "Si", "Si", "Si", "Si", "Si", "Si", "Si", "Si", "Si", "Si", "Si", "Si", "Si", "Si", "W", "W", "W", "W", "W", "W", "W", "W", "Si", "Si", "Si", "Si", "Si", "Si", "Si", "Si", "Sn", "Sn", "Sn", "Sn", "Sn", "Sn", "Sn", "Sn", "Sn", "Sn", "Sn", "Sn", "Sn", "Sn", "Sn", "Sn", "Sn", "Sn", "Sn", "Sn", "Sn", "Sn", "Sn", "Sn", "Sn", "Sn", "Sn", "Sn", "Sn", "Sn", "Sn", "Sn", "Sn", "Sn", "Sn", "Sn", "Sn", "Sn", "Sn", "Sn", "Sn", "Sn", "Sn", "Sn", "Sn", "Sn", "Sn", "Sn"], "positions_angstrom": [[0.056, -13.738, 5.5], [1.195, -10.742, 5.5], [2.334, -7.746, 5.5], [-2.175, -7.746, 5.5], [-1.035, -4.75, 5.5], [0.104, -1.754, 5.5], [3.425, -16.734, 5.5], [4.564, -13.738, 5.5], [2.275, -12.869, 6.45], [3.415, -9.873, 6.45], [-1.094, -9.873, 6.45], [0.045, -6.877, 6.45], [1.184, -3.881, 6.45], [-3.324, -3.881, 6.45], [5.645, -15.865, 6.45], [1.136, -15.865, 6.45], [-0.011, -11.999, 7.328], [1.128, -9.003, 7.328], [2.268, -6.007, 7.328], [-2.241, -6.007, 7.328], [-1.102, -3.011, 7.328], [-5.611, -3.011, 7.328], [3.358, -14.995, 7.328], [4.498, -11.999, 7.328], [1.108, -14.139, 8.339], [2.247, -11.143, 8.339], [3.386, -8.147, 8.339], [-1.122, -8.147, 8.339], [0.017, -5.151, 8.339], [-4.492, -5.151, 8.339], [-3.353, -2.155, 8.339], [5.616, -14.139, 8.339], [3.37, -13.284, 9.342], [4.509, -10.288, 9.342], [0.0, -10.288, 9.342], [1.139, -7.292, 9.342], [-3.37, -7.292, 9.342], [-2.23, -4.296, 9.342], [-1.091, -1.3, 9.342], [2.23, -16.28, 9.342], [1.111, -12.426, 10.332], [2.252, -9.43, 10.332], [-2.252, -9.428, 10.337], [-1.117, -6.435, 10.338], [0.021, -3.434, 10.34], [-4.488, -3.441, 10.337], [4.484, -15.422, 10.336], [5.618, -12.43, 10.337], [2.226, -14.56, 11.328], [3.361, -11.567, 11.34], [-1.146, -11.584, 11.33], [0.009, -8.58, 11.334], [1.146, -5.561, 11.33], [-3.371, -5.572, 11.344], [-2.235, -2.595, 11.338], [6.745, -14.568, 11.334], [-0.059, -13.71, 12.251], [1.09, -10.716, 12.24], [2.244, -7.688, 12.261], [-2.267, -7.709, 12.233], [-1.136, -4.722, 12.263], [-0.003, -1.72, 12.258], [3.328, -16.686, 12.253], [4.462, -13.707, 12.233], [2.15, -12.812, 13.175], [3.269, -9.823, 13.195], [-1.217, -9.831, 13.161], [-0.089, -6.836, 13.135], [1.07, -3.805, 13.18], [-3.458, -3.833, 13.211], [5.513, -15.813, 13.154], [6.627, -12.83, 13.148], [4.196, -22.153, 15.644], [2.868, -16.011, 15.051], [8.278, -25.86, 15.06], [0.712, -22.728, 15.146], [0.101, -17.15, 15.663], [4.93, -27.447, 16.282], [6.888, -23.197, 15.551], [3.827, -18.495, 16.067], [2.992, -13.183, 15.679], [3.984, -25.032, 15.07], [1.403, -19.837, 15.159], [-0.501, -13.703, 15.155], [4.413, -24.635, 18.774], [1.891, -19.6, 18.673], [-0.503, -14.46, 18.8], [7.253, -23.048, 18.593], [4.803, -18.074, 18.78], [2.382, -13.028, 18.645], [4.026, -21.695, 18.622], [1.483, -16.611, 18.539], [6.67, -26.568, 18.667], [1.275, -23.107, 18.609], [-1.241, -18.153, 18.73], [3.65, -28.21, 18.804], [4.656, -21.334, 21.654], [2.046, -16.341, 21.654], [7.266, -26.328, 21.654], [1.832, -22.832, 21.654], [-0.778, -17.839, 21.654], [4.442, -27.826, 21.654], [6.667, -23.456, 21.654], [4.057, -18.463, 21.654], [1.447, -13.469, 21.654], [3.843, -24.954, 21.654], [1.233, -19.961, 21.654], [-1.377, -14.968, 21.654], [4.549, -24.58, 24.587], [1.939, -19.586, 24.587], [-0.671, -14.593, 24.587], [7.373, -23.082, 24.587], [4.763, -18.088, 24.587], [2.153, -13.095, 24.587], [3.95, -21.709, 24.587], [1.34, -16.715, 24.587], [6.56, -26.702, 24.587], [1.126, -23.207, 24.587], [-1.484, -18.213, 24.587], [3.736, -28.2, 24.587]]}, "work_of_adhesion_is_capped": "The calculated work to part is larger than the metal's own work of cohesion, so the work of adhesion is the latter. The work to part is the interface's, and a margin of under about 0.1 J/m² doesn't settle which would break first.", "notes_on_the_results": {"warnings": ["The first layer's atoms have moved sideways against one another by 0.8 Å in rms, so that layer has turned or rearranged under the rest of the film, and the results are for that structure. In PET-MAD this placing takes 1.37 J/m² to part, against a median of 1.35 for all 16."]}, "run_times": ["search of a film's placings with PET-MAD (120 atoms): 71 s on 16 vCPUs (Intel Xeon).", "r²SCAN+rVV10 relaxation of a slab, 5 runs (48 to 120 atoms): 58 to 1,270 s each on 16 vCPUs (AMD EPYC, Intel Xeon)."]}